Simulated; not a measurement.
{"formula": "Ti5VC6", "space_group": "C2/m", "property": "vacancy", "of": {"defect": "C vacancy", "site": ["C", "8j", 0.2466, 0.3356, 0.7465], "charge": 0}, "method": {"name": "r²SCAN supercell, relaxed in a fixed cell", "program": "dft", "known_error": "In 25 pure metals the vacancy's energy was 0.3 eV from the measured one on average and up to 1.1 eV off; no alloy or metallic compound was checked, and of magnetic compounds only two oxides, whose O vacancies were 0.3 and 0.9 eV too high."}, "notes": ["It is in a supercell of 96 atoms that repeats every 10.5 Å.", "An element's sites are numbered in the order in which the structure lists them."], "caution": "Some of these results are doubtful; see the notes after them.", "values": {"formation_energy_with_its_atom_put_in_its_element_eV": 0.38, "the_same_with_no_atom_moved_eV": 1.32, "element_as": "graphite (space group P6_3/mmc)", "change_of_net_moment_muB": 0.0}, "structure": {"cell": {"a": 5.259, "b": 9.108, "c": 5.26, "beta": 109.47}, "sites": [["Ti", "2a", 0, 0, 0], ["Ti", "4g", 0, 0.333, 0], ["Ti", "4h", 0, 0.1665, 0.5], ["V", "2d", 0, 0.5, 0.5], ["C", "4i", 0.2537, 0, 0.7474], ["C", "8j", 0.2466, 0.3356, 0.7465]], "relaxed_in": "r²SCAN", "starting_structure": "a calculated one from the Alexandria database"}, "ground_state": {"method": "r²SCAN", "program": "dft", "energy_above_hull_meV_per_atom": 6, "magnetic_order": "none"}, "notes_on_the_results": {"notes": ["Of the sites that DFT relaxed, the cheapest is C2.", "Relaxing moves the nearest atoms: 1 V by 0.18 Å outwards; 5 Ti by 0.10 Å outwards on average.", "A learned potential (PET-OMat) gave DFT its first guesses, and found no other low minimum by pushing the atoms around this vacancy. Also relaxed: C1, 0.07 eV higher (its largest move is V's 0.19 Å).", "The crystal lies above a mixture that has elemental C, so C's chemical potential in it may be above the element's, which would raise the energy by as much."]}, "run_times": {"this_property": ["The learned potential PET-OMat, relaxations of a supercell with a vacancy (95 atoms, 2 defect positions): 36 s on 16 vCPUs (AMD EPYC).", "r²SCAN relaxation in a fixed cell, 3 runs (3×3×3 k-mesh): from 91 s (96 atoms, 4 steps) to 1.9 min (95 atoms, 4 steps) on 16 vCPUs (AMD EPYC), summing to 4.9 min.", "r²SCAN single point, 9 runs: from 16 s (12 atoms, 1,440 k-points) to 6.6 min (95 atoms, 180 k-points) on 16 vCPUs (AMD EPYC), summing to 23 min.", "r²SCAN single point (12 atoms, 216 k-points): 9 s on 4 vCPUs (AMD EPYC).", "Together these used 7.5 vCPU-hours.", "Its runs, timed or not, include those on the perfect crystal, but not any shared ones behind its element's energy."]}}